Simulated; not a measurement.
{"formula": "EuTe", "space_group": "Fm-3m", "property": "the optical frequencies, with the atoms that move in each", "method": {"name": "lattice dynamics at Γ, starting from the crystal as relaxed in r²SCAN", "program": "our DFT code", "run_in": "r²SCAN", "as_run": ["Our DFT code calculated the vibrations at Γ from displacements in r²SCAN, for the relaxed crystal, in its magnetic order."], "in_general": "The harmonic frequencies at the zone centre of the primitive cell are calculated in the ground state's own method and magnetic order, for a metal or an insulator. They leave out the longitudinal shift, anharmonicity and the rest of the zone, so they can't show that a crystal is stable. Against 15 or more crystals' measurements, r²SCAN's and HSE06's highest frequency was typically 2 or 3% off, more if soft. Our DFT code gives the force constants, or VASP the forces on displaced atoms, from which our own scripts take them. The scripts impose the crystal's symmetry and the acoustic sum rule, and find the modes.", "caveats": ["The ground state's runs didn't search the filling of the open d or f shell, so a state of lower energy, perhaps with a gap, may have been missed."]}, "notes": ["Our DFT code calculated the vibrations at Γ from displacements in r²SCAN, for the relaxed crystal, in its magnetic order."], "values": {"lowest_optical_vibration_at_Γ_in_cm⁻¹": 110, "highest_vibration_at_Γ_without_the_longitudinal_shift_in_cm⁻¹": 110}, "structure": {"cell": {"a": 6.561}, "sites": [["Eu", "4a", 0, 0, 0], ["Te", "4b", 0.5, 0.5, 0.5]], "relaxed_in": "r²SCAN", "starting_structure": "a measured one from the Crystallography Open Database"}, "notes_on_the_results": {"notes": ["Optical vibrations at Γ in cm⁻¹: 110 (×3). Its kinetic energy is 54% Te and 46% Eu.", "Each element's frequency in cm⁻¹, if one of its atoms moved in every primitive cell, all in step, with the other atoms held, as a root mean square over sites and directions: Eu 74 and Te 81. The root mean square of all the frequencies at Γ, with the three acoustic ones as zero, is 78 cm⁻¹."]}, "run_times": {"this_calculation": ["Our DFT code, r²SCAN finite-difference Γ-point phonons with their ground state (2 atoms, 14×14×14 k-mesh, spin-polarised): 31 s on 16 vCPUs (Intel Xeon)."]}}